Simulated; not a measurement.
{"formula": "C15H18O5", "space_group": "P2_1", "property": "relaxed structure and formation energy", "method": {"name": "r²SCAN+rVV10", "program": "dft", "known_error": "On molecular and organic crystals with hydrogen in our tests, none with a Hubbard U, it put 14 formation energies 0.1 eV per atom below their measured enthalpies, and made volumes 5% too small, on average. Its competing phases and elements may have used any of our builds. Put on one zero, their energies agreed within 0.13 meV per atom in nine of ten, but about one magnetic run in fifty ended in another state."}, "notes": ["The hull is built from a list of measured and predicted phases of these elements, in the same method. Most of those were relaxed by a learned potential and then loosely by DFT, which in a few left the potential's cell as it was.", "The formation energy leaves out zero-point energy, which matters with so much hydrogen.", "The cohesive energy is relative to free atoms, and not to free molecules.", "An organic compound can lie far above the hull and still keep, since its bonds change only over high barriers.", "The groups are judged by their atoms' distances, and leave out bonds to metals.", "A label such as C1 counts that element's sites, in the structure's order.", "The formation energy is relative to graphite, H₂ molecules and O₂ molecules.", "Our list of phases has no other structure of this formula, so none was compared.", "In a crystal of molecules, the gap in r²SCAN+rVV10 was typically 35 to 45% narrower than by G₀W₀ in our tests."], "values": {"formation_energy_eV_per_atom": -0.309, "energy_above_hull_meV_per_atom": 180, "cohesive_energy_eV_per_atom": 4.83, "band_gap_eV": 2.91, "gap_is_direct": false, "least_direct_gap_eV": 2.93, "density_g_per_cm3": 1.42, "volume_Å3_per_atom": 8.58, "magnetic_order": "none", "covalent_groups_of_non_metals_per_formula_unit": {"C15H18O5": 1}, "dimensions_of_bonding": 0, "is_polar": true, "nearest_neighbours_Å": {"H–O": 0.97, "C–H": 1.08, "C–O": 1.23, "C–C": 1.36}, "neighbours": {"C1": "1 H at 1.10 Å, 1 O at 1.42 Å and 2 C at 1.54 Å", "C2 and C11": "1 O at 1.35 to 1.37 Å and 2 C at 1.39 to 1.41 Å", "C3, C5, C13 and C15": "1 H at 1.08 Å and 2 C at 1.36 to 1.43 Å (C–C–C 119 to 121°)", "C4": "1 O at 1.43 Å and 3 C (2 at 1.52 and 1 at 1.54 Å)", "C6 and C10": "3 C at 1.39 to 1.49 Å", "C7": "2 H at 1.09 Å (108° apart) and 2 C at 1.49 and 1.54 Å (C–C–C 110°)", "C8 and C9": "3 H at 1.09 Å and 1 C at 1.52 Å", "C12": "3 H at 1.09 Å and 1 O at 1.43 Å", "C14": "2 O at 1.23 and 1.37 Å and 1 C at 1.43 Å", "H1, H3, H4, H5, H7, H8, H9, H10, H11, H12, H13, H14, H15, H16, H17 and H18": "1 C at 1.08 to 1.10 Å", "H2 and H6": "1 O at 0.97 Å, facing 1 O at 1.80 to 1.88 Å (O–H···O 168 to 172°)", "O1 and O2": "1 H at 0.97 Å and 1 C at 1.42 to 1.43 Å", "O3 and O5": "2 C at 1.35 to 1.43 Å (119 to 122° apart)", "O4": "1 C at 1.23 Å"}, "lowest_mixture_of_other_formulas": [{"formula": "H2O", "space_group": "R-3", "share_of_atoms": 0.395, "formation_energy_eV_per_atom": -1.067, "structure_is_from": "the Materials Project"}, {"formula": "C", "share_of_atoms": 0.342}, {"formula": "CH4", "space_group": "I-43m", "share_of_atoms": 0.263, "formation_energy_eV_per_atom": -0.258, "structure_is_from": "the Materials Project"}], "energy_above_that_mixture_meV_per_atom": 180}, "structure": {"cell": {"a": 5.61, "b": 10.47, "c": 11.104, "beta": 89.84}, "sites": [["C", "2a", 0.0477, 0, 0.2024], ["C", "2a", 0.0564, 0.2488, 0.3642], ["C", "2a", 0.0473, 0.9621, 0.6962], ["C", "2a", 0.0801, 0.8549, 0.218], ["C", "2a", 0.0976, 0.3808, 0.3686], ["C", "2a", 0.1265, 0.6961, 0.7065], ["C", "2a", 0.15, 0.5542, 0.7156], ["C", "2a", 0.1853, 0.8266, 0.3411], ["C", "2a", 0.2452, 0.8028, 0.1211], ["C", "2a", 0.2346, 0.9143, 0.766], ["C", "2a", 0.2694, 0.7812, 0.7693], ["C", "2a", 0.3695, 0.2056, 0.5038], ["C", "2a", 0.3894, 0.9928, 0.8351], ["C", "2a", 0.4014, 0.3052, 0.0955], ["C", "2a", 0.4337, 0.4407, 0.098], ["H", "2a", 0.0193, 0.0646, 0.695], ["H", "2a", 0.0872, 0.1025, 0.0576], ["H", "2a", 0.0735, 0.8605, 0.4147], ["H", "2a", 0.1376, 0.5125, 0.6257], ["H", "2a", 0.1706, 0.8203, 0.0322], ["H", "2a", 0.1882, 0.2895, 0.8742], ["H", "2a", 0.2182, 0.0449, 0.2256], ["H", "2a", 0.2416, 0.4189, 0.4224], ["H", "2a", 0.2104, 0.7238, 0.3517], ["H", "2a", 0.2678, 0.7001, 0.1338], ["H", "2a", 0.3211, 0.5274, 0.7543], ["H", "2a", 0.2975, 0.2628, 0.5776], ["H", "2a", 0.3592, 0.8727, 0.3488], ["H", "2a", 0.3134, 0.4956, 0.042], ["H", "2a", 0.4193, 0.8488, 0.1272], ["H", "2a", 0.3603, 0.0953, 0.8335], ["H", "2a", 0.4493, 0.1193, 0.5408], ["H", "2a", 0.5048, 0.2591, 0.4538], ["O", "2a", 0.0086, 0.529, 0.9192], ["O", "2a", 0.1464, 0.2917, 0.7891], ["O", "2a", 0.1851, 0.1618, 0.4259], ["O", "2a", 0.2531, 0.2476, 0.035], ["O", "2a", 0.4516, 0.7308, 0.8356]], "relaxed_in": "r²SCAN+rVV10", "before_relaxation": {"source": "a measured one from the Crystallography Open Database", "space_group": "P2_1", "cell": {"a": 5.806, "b": 10.515, "c": 11.448, "beta": 91.55}, "sites": [["C", "2a", 0.0437, 0, 0.2035], ["C", "2a", 0.0567, 0.2526, 0.3609], ["C", "2a", 0.0585, 0.9608, 0.6972], ["C", "2a", 0.0769, 0.8553, 0.2162], ["C", "2a", 0.0876, 0.383, 0.3656], ["C", "2a", 0.1185, 0.6966, 0.708], ["C", "2a", 0.1382, 0.5538, 0.716], ["C", "2a", 0.1775, 0.8245, 0.3358], ["C", "2a", 0.2315, 0.8062, 0.122], ["C", "2a", 0.2374, 0.9116, 0.7657], ["C", "2a", 0.2625, 0.7792, 0.7693], ["C", "2a", 0.3749, 0.2121, 0.4944], ["C", "2a", 0.3954, 0.987, 0.835], ["C", "2a", 0.4134, 0.297, 0.0966], ["C", "2a", 0.4382, 0.4327, 0.1001], ["H", "2a", 0.0373, 0.0484, 0.6939], ["H", "2a", 0.065, 0.0888, 0.063], ["H", "2a", 0.0676, 0.8451, 0.3941], ["H", "2a", 0.1181, 0.517, 0.6387], ["H", "2a", 0.1646, 0.826, 0.0466], ["H", "2a", 0.183, 0.2938, 0.865], ["H", "2a", 0.191, 0.0417, 0.2223], ["H", "2a", 0.2069, 0.4176, 0.4112], ["H", "2a", 0.2134, 0.7354, 0.34], ["H", "2a", 0.248, 0.7158, 0.1296], ["H", "2a", 0.2906, 0.531, 0.7459], ["H", "2a", 0.3136, 0.263, 0.5558], ["H", "2a", 0.3154, 0.8732, 0.3495], ["H", "2a", 0.3368, 0.4834, 0.0564], ["H", "2a", 0.3801, 0.8458, 0.13], ["H", "2a", 0.3813, 0.0751, 0.8345], ["H", "2a", 0.4571, 0.1411, 0.5277], ["H", "2a", 0.4778, 0.2625, 0.4493], ["O", "2a", 0.0213, 0.5302, 0.9137], ["O", "2a", 0.1435, 0.2934, 0.7934], ["O", "2a", 0.1902, 0.1668, 0.4204], ["O", "2a", 0.2728, 0.2388, 0.038], ["O", "2a", 0.4383, 0.7258, 0.8352]]}}, "measured": ["Measured at an unlisted temperature: a = 5.806 Å, b = 10.515 Å, c = 11.448 Å and β = 91.55° (Julaeha et al., Acta Crystallographica E, 2010; COD 2225181). The relaxed volume is 6.7% smaller. In the measured cell, the relaxed fractional coordinates put every atom but H within 0.15 Å of its measured place, and every H within 0.29 Å. A measured place of H is often rough, above all where it was found with X-rays, which hardly see H and put it too near the atom that it is bonded to."], "notes_on_the_results": {"notes": ["DFT reaches this structure both by itself and after a learned potential has taken the relaxation's first steps. No distortion of lower symmetry was looked for, except any that an order of spins or orbitals brings, so the crystal may be unstable against one.", "Its volume ends 7% smaller than in the measured structure from which it began. The calculation leaves out thermal and zero-point expansion.", "The strongest bonds, judged by their lengths, form separate C₁₅H₁₈O₅ groups, and the shortest contact between those is H–O at 1.80 Å. Between atoms other than H it is O–O at 2.77 Å.", "No moments survive from a start with parallel spins.", "The band gap is indirect, from a point near k = (0.5, 0.33, 0) to Γ. The least direct gap lies at a point near k = (0.3, 0, −0.05). Here k is in the reciprocal axes of the conventional cell."]}, "run_times": {"relaxation_and_ground_state": ["The learned potential PET-MAD, first guess at the structure, which DFT may not use (76 atoms): 71 s on 4 vCPUs (AMD EPYC).", "r²SCAN+rVV10 single point, 2 runs (76 atoms, 16 k-points, spin-polarised): 18 to 20 s each on 16 vCPUs (AMD EPYC).", "r²SCAN+rVV10 relaxation, 5 runs (76 atoms): from 14 s (16 k-points, 2 steps) to 30 s (16 k-points, 14 steps) on 16 vCPUs, summing to 1.9 min.", "r²SCAN+rVV10 single point with band energies, 3 runs (76 atoms, 16 k-points): from 12 s (bands at 10 k-points) to 63 s (bands at 67 k-points) on 16 vCPUs (AMD EPYC), summing to 1.7 min.", "Together these used 71 vCPU-minutes."]}}